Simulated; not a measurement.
{"material": "amorphous SiO₂/largely crystalline HfO₂ with an oxide layer of 75% Ac and 25% Ga", "family": "dipole layers between amorphous silica and largely crystalline hafnia", "design": {"dopant": "Ac", "codopant": "Ga", "share": 25}, "added_cations_1e14_per_cm2": {"Ac": 5.44, "Ga": 1.81}, "method": "Learned potentials made this structure. NEP89 quenched the two films, and PET-MAD relaxed them, and then, with every mass set to 25 u, melted the middle of the stack at 5000 K, held it at 3200 K for 4.5 ps, cooled it to 1400 K in 9 ps and then to 100 K, and relaxed it. r²SCAN at 500 eV (PAW, Γ point, dipole correction) then relaxed it for up to 12 steps, towards 0.12 eV/Å. Atoms tagged 0 stayed where the potentials put them, and those tagged 2 moved as one body. The undoped stacks' and crystalline oxides' values were calculated beforehand in the DFT code, with the same PAW files. A threshold shift is the vacuum step of a blank, which is the same stack with a layer of HfO₂, less this stack's.", "check_against_measurements": "This method missed its check: for six elements, differences between mean shifts were 0.32 V off, where 0.25 was allowed and predicting no change gives 0.44. That supports a large change's direction, and not its size. The other quantities are unchecked. No measured shift was compared for Ac. No measured shift was compared for Ga.", "limits": "There is no silicon channel, gate metal or fixed charge, and the layer was put at the interface by hand. The potentials have no explicit long-range electrostatics. PET-MAD's energies favour large dipoles more than r²SCAN's do, so it probably exaggerates differences between layers. The slab's free faces can set its gap. The melt's height is fixed by an assumed volume for each oxide, which the added thickness mostly repeats.", "note": "This is one small glass. Its step scatters from glass to glass by 0.6 to 1.2 V, depending on the layer, so only the mean of many is a prediction. A state's shares are as the DFT code divides it among the atoms, and another division would give other shares.", "zero_of_the_shifts": "The blank only adds HfO₂ to HfO₂, which should shift nothing, yet its vacuum step lies 0.26 ± 0.05 V from that of the stack with no layer, for an unknown cause. So the zero of these shifts is unsure by about that much, and those from the blank were mostly more negative than the measured ones.", "threshold_shift_of_all_cells_V": {"mean": -0.491, "standard_error": 0.072, "cells": 126, "mean_from_the_stack_with_no_layer": -0.238}, "r2SCAN": {"vacuum_step_hafnia_less_silica_eV": -1.046, "slab_gap_eV": 3.885, "highest_filled_state_shares": {"O": 0.93, "Si": 0.02, "Hf": 0.01, "Ac": 0.02, "Ga": 0.02}, "lowest_empty_state_shares": {"O": 0.43, "Si": 0.0, "Hf": 0.57, "Ac": 0.0, "Ga": 0.0}, "threshold_shift_V": -0.244, "largest_force_left_eV_per_angstrom": 0.054, "dopants": {"Ac": {"effective_coordination_number": 5.78, "oxygen_bond_angstrom": 2.583, "share_of_its_oxygens_on_Si": 0.38, "share_of_its_oxygens_on_Hf": 0.69}, "Ga": {"effective_coordination_number": 4.41, "oxygen_bond_angstrom": 1.905, "share_of_its_oxygens_on_Si": 0.33, "share_of_its_oxygens_on_Hf": 0.67}}, "Si_O_Si_bridges": 43, "oxygens_on_one_Si": 10, "O_O_bonds": 0}, "structure_from_the_learned_potentials": {"cell_angstrom": [10.5, 10.5, 29.0], "elements": "O O O Si O Si Si Si Si O O O Si O O Si O O Si O Si O O Si O Si O Si O Si O O O O O Si O O Si O Si O O O O O O Si O O O O O O O Si O Si Si Si Si O Si O O O O O Si O O O O Hf O Hf Hf O O O O O O O O O Hf Hf O O O Hf O Hf O O O O Hf O Hf O O O Hf O Hf Hf O O O O Hf Hf Hf O Hf Hf O Hf O O O Hf Hf Hf O O O Hf O Hf O O O O O O O O Hf O O O O Ac O O O O O O O Ac Ga Ac Ga Ac O O Ac O O Ac", "tags": "10100111100101111100001100001000111111010101001000010001111010110101010022122122122221112121112222212211211121221221111211112212122111212111122211111111111111111111", "positions_angstrom": [[2.472, 4.993, 10.177], [8.64, 5.703, 7.306], [1.959, 9.75, 8.956], [5.654, 4.928, 6.496], [6.681, 10.021, 8.605], [5.367, 0.38, 8.42], [9.347, 3.475, 10.424], [3.005, 4.189, 11.473], [1.418, 4.703, 8.979], [6.353, 4.644, 7.942], [8.553, 8.902, 7.187], [0.5, 0.58, 11.325], [1.719, 0.686, 8.287], [9.975, 6.169, 14.068], [5.551, 1.482, 12.466], [9.508, 10.428, 13.647], [4.345, 9.689, 7.959], [4.532, 3.855, 11.446], [2.967, 1.622, 5.717], [2.766, 3.223, 5.406], [8.082, 9.222, 8.685], [2.188, 3.916, 7.775], [7.769, 7.839, 9.544], [1.822, 1.454, 11.083], [8.873, 7.211, 5.158], [7.969, 4.474, 8.152], [9.904, 9.843, 5.146], [2.728, 4.519, 6.36], [8.742, 0.497, 12.292], [0.227, 0.651, 5.687], [0.451, 7.987, 6.528], [4.494, 1.259, 5.224], [9.22, 3.594, 12.007], [9.159, 9.962, 9.674], [8.148, 4.347, 9.739], [3.209, 8.772, 8.654], [1.778, 1.751, 9.498], [7.719, 8.531, 12.213], [8.563, 2.838, 5.764], [5.052, 9.566, 11.84], [8.208, 5.837, 5.735], [4.934, 0.962, 9.868], [2.876, 1.287, 7.312], [9.045, 1.928, 10.067], [8.455, 3.114, 7.378], [5.592, 3.574, 5.63], [1.919, 2.944, 11.792], [9.53, 8.482, 5.974], [0.432, 0.506, 7.303], [6.58, 5.996, 5.687], [1.726, 0.815, 5.025], [3.691, 7.532, 12.684], [4.114, 5.325, 6.621], [0.811, 6.047, 8.314], [7.326, 1.817, 5.349], [9.439, 0.561, 10.825], [5.246, 5.607, 13.814], [3.729, 6.128, 13.557], [4.543, 8.087, 11.392], [1.43, 6.865, 7.062], [4.698, 0.624, 11.427], [1.761, 5.754, 5.911], [7.383, 7.42, 11.084], [0.188, 3.94, 9.681], [8.563, 4.352, 5.079], [5.76, 7.096, 11.085], [5.712, 1.647, 7.463], [3.621, 8.177, 10.092], [5.797, 2.002, 5.892], [8.287, 10.276, 14.764], [2.737, 7.598, 7.692], [9.898, 2.016, 5.383], [8.297, 3.188, 22.161], [9.771, 10.187, 23.546], [2.45, 3.521, 18.067], [9.772, 3.187, 23.546], [1.933, 8.437, 22.443], [9.949, 5.933, 18.277], [0.566, 4.935, 23.914], [3.046, 6.687, 22.158], [7.511, 4.982, 20.189], [5.767, 6.689, 21.964], [8.625, 1.439, 23.974], [3.374, 4.937, 23.972], [8.295, 6.69, 22.162], [3.084, 0.652, 11.666], [3.285, 3.175, 19.82], [9.005, 10.088, 16.702], [0.566, 8.438, 23.917], [6.866, 0.841, 16.742], [5.766, 10.188, 21.965], [3.732, 10.313, 19.945], [2.323, 6.659, 18.329], [9.2, 6.192, 16.058], [0.52, 3.187, 21.958], [5.814, 1.437, 23.921], [3.048, 3.188, 22.158], [8.626, 8.44, 23.975], [4.52, 3.186, 23.548], [9.56, 1.572, 16.651], [7.184, 1.439, 22.45], [3.373, 1.438, 23.971], [8.314, 10.247, 18.573], [3.283, 9.752, 18.081], [7.185, 4.938, 22.448], [0.573, 9.666, 16.66], [3.476, 6.524, 19.957], [0.432, 7.658, 18.059], [0.517, 10.186, 21.959], [4.609, 4.706, 19.769], [0.518, 6.688, 21.959], [8.627, 4.94, 23.974], [5.838, 6.462, 15.694], [7.182, 8.439, 22.451], [1.936, 4.936, 22.443], [2.406, 1.353, 20.334], [7.926, 2.693, 16.282], [9.584, 0.142, 20.108], [2.103, 4.889, 20.381], [4.517, 10.187, 23.549], [9.16, 8.056, 16.914], [5.129, 7.041, 18.831], [7.23, 5.811, 17.021], [2.574, 5.235, 16.705], [1.934, 1.438, 22.442], [9.771, 6.688, 23.546], [10.363, 1.721, 19.394], [5.815, 4.937, 23.918], [0.221, 0.867, 14.194], [4.518, 6.686, 23.548], [5.77, 3.187, 21.964], [6.595, 1.075, 18.794], [1.926, 3.754, 15.536], [7.629, 6.882, 14.765], [3.373, 8.437, 23.97], [9.233, 4.159, 15.796], [0.566, 1.438, 23.914], [4.718, 1.735, 19.317], [5.39, 8.353, 16.173], [5.634, 9.798, 19.163], [6.274, 5.085, 18.693], [3.045, 10.188, 22.159], [8.294, 10.188, 22.162], [5.814, 8.437, 23.924], [7.715, 1.377, 20.393], [6.646, 3.873, 12.502], [3.263, 0.148, 15.157], [4.619, 5.213, 16.807], [8.092, 6.134, 11.793], [3.001, 8.442, 20.431], [2.677, 5.114, 12.824], [0.893, 6.631, 16.221], [3.211, 6.563, 15.016], [1.691, 1.41, 16.657], [4.844, 8.654, 17.902], [9.787, 4.025, 19.769], [8.756, 7.354, 13.269], [1.768, 8.787, 14.721], [10.084, 8.881, 13.513], [0.049, 9.016, 19.456], [0.288, 3.918, 13.822], [6.865, 2.69, 14.618], [7.047, 3.183, 18.061], [5.724, 0.243, 14.604]]}, "structure_after_r2SCAN": {"cell_angstrom": [10.5, 10.5, 29.0], "elements": "O O O Si O Si Si Si Si O O O Si O O Si O O Si O Si O O Si O Si O Si O Si O O O O O Si O O Si O Si O O O O O O Si O O O O O O O Si O Si Si Si Si O Si O O O O O Si O O O O Hf O Hf Hf O O O O O O O O O Hf Hf O O O Hf O Hf O O O O Hf O Hf O O O Hf O Hf Hf O O O O Hf Hf Hf O Hf Hf O Hf O O O Hf Hf Hf O O O Hf O Hf O O O O O O O O Hf O O O O Ac O O O O O O O Ac Ga Ac Ga Ac O O Ac O O Ac", "tags": "10100111100101111100001100001000111111010101001000010001111010110101010022122122122221112121112222212211211121221221111211112212122111212111122211111111111111111111", "positions_angstrom": [[2.4, 5.03, 10.21], [8.64, 5.703, 7.306], [1.95, 9.747, 8.937], [5.654, 4.928, 6.496], [6.681, 10.021, 8.605], [5.37, 0.388, 8.434], [9.36, 3.466, 10.42], [2.986, 4.231, 11.491], [1.407, 4.7, 8.98], [6.353, 4.644, 7.942], [8.553, 8.902, 7.187], [0.507, 0.592, 11.291], [1.719, 0.686, 8.287], [9.961, 6.179, 14.02], [5.545, 1.544, 12.462], [9.459, 10.405, 13.627], [4.34, 9.712, 7.95], [4.503, 3.891, 11.374], [2.967, 1.622, 5.717], [2.766, 3.223, 5.406], [8.082, 9.222, 8.685], [2.188, 3.916, 7.775], [7.771, 7.809, 9.472], [1.823, 1.482, 11.079], [8.873, 7.211, 5.158], [7.969, 4.474, 8.152], [9.904, 9.843, 5.146], [2.728, 4.519, 6.36], [8.726, 0.485, 12.267], [0.227, 0.651, 5.687], [0.451, 7.987, 6.528], [4.494, 1.259, 5.224], [9.278, 3.625, 11.996], [9.165, 9.954, 9.662], [8.148, 4.328, 9.731], [3.21, 8.783, 8.642], [1.791, 1.759, 9.487], [7.758, 8.55, 12.092], [8.563, 2.838, 5.764], [5.074, 9.601, 11.796], [8.208, 5.837, 5.735], [4.943, 0.997, 9.865], [2.876, 1.287, 7.312], [9.036, 1.923, 10.059], [8.455, 3.114, 7.378], [5.592, 3.574, 5.63], [1.91, 2.969, 11.794], [9.53, 8.482, 5.974], [0.432, 0.506, 7.303], [6.58, 5.996, 5.687], [1.726, 0.815, 5.025], [3.672, 7.583, 12.619], [4.114, 5.325, 6.621], [0.811, 6.047, 8.314], [7.326, 1.817, 5.349], [9.437, 0.558, 10.817], [5.257, 5.759, 13.83], [3.729, 6.233, 13.559], [4.557, 8.128, 11.358], [1.43, 6.865, 7.062], [4.715, 0.663, 11.433], [1.761, 5.754, 5.911], [7.38, 7.421, 11.02], [0.169, 3.901, 9.605], [8.563, 4.352, 5.079], [5.756, 7.121, 11.029], [5.712, 1.647, 7.463], [3.622, 8.195, 10.067], [5.797, 2.002, 5.892], [8.281, 10.342, 14.788], [2.737, 7.598, 7.692], [9.898, 2.016, 5.383], [8.549, 3.605, 22.15], [10.023, 10.604, 23.535], [2.616, 3.856, 18.119], [10.024, 3.604, 23.535], [2.185, 8.854, 22.432], [10.039, 6.106, 18.302], [0.818, 5.352, 23.902], [3.298, 7.104, 22.147], [7.677, 5.373, 20.216], [6.019, 7.106, 21.953], [8.877, 1.855, 23.963], [3.626, 5.354, 23.961], [8.547, 7.107, 22.151], [3.088, 0.673, 11.644], [3.501, 3.58, 19.833], [9.115, 10.294, 16.683], [0.818, 8.855, 23.905], [6.954, 1.141, 16.819], [6.018, 10.604, 21.954], [3.975, 10.723, 19.978], [2.419, 7.024, 18.279], [9.262, 6.418, 15.994], [0.772, 3.603, 21.947], [6.067, 1.854, 23.91], [3.301, 3.604, 22.146], [8.878, 8.856, 23.964], [4.772, 3.603, 23.537], [9.644, 1.792, 16.533], [7.436, 1.855, 22.439], [3.625, 1.855, 23.96], [8.49, 10.541, 18.588], [3.507, 10.24, 18.111], [7.437, 5.355, 22.437], [0.64, 9.849, 16.758], [3.601, 6.925, 19.876], [0.447, 7.858, 18.064], [0.769, 10.603, 21.948], [4.801, 5.119, 19.776], [0.77, 7.105, 21.948], [8.879, 5.357, 23.962], [5.873, 6.725, 15.678], [7.434, 8.856, 22.44], [2.188, 5.353, 22.432], [2.633, 1.757, 20.345], [8.014, 2.939, 16.288], [9.814, 0.381, 20.072], [2.338, 5.29, 20.387], [4.769, 10.604, 23.538], [9.168, 8.262, 16.955], [5.262, 7.42, 18.786], [7.282, 6.11, 16.985], [2.617, 5.502, 16.69], [2.186, 1.855, 22.431], [10.023, 7.105, 23.534], [10.683, 1.845, 19.215], [6.067, 5.354, 23.907], [0.23, 0.76, 14.148], [4.77, 7.103, 23.537], [6.022, 3.603, 21.953], [6.818, 1.415, 18.842], [1.971, 3.98, 15.607], [7.655, 7.065, 14.712], [3.625, 8.854, 23.959], [9.312, 4.4, 15.919], [0.818, 1.855, 23.902], [4.981, 2.118, 19.427], [5.456, 8.646, 16.15], [5.838, 10.143, 19.185], [6.46, 5.434, 18.712], [3.297, 10.605, 22.148], [8.546, 10.605, 22.151], [6.066, 8.854, 23.912], [8.05, 1.812, 20.372], [6.64, 4.008, 12.436], [3.278, 0.388, 15.227], [4.668, 5.508, 16.81], [8.057, 6.13, 11.744], [3.181, 8.85, 20.414], [2.714, 5.146, 12.857], [0.891, 6.9, 16.192], [3.2, 6.753, 14.984], [1.824, 1.604, 16.907], [5.007, 9.044, 17.89], [9.835, 4.158, 19.727], [8.767, 7.377, 13.188], [1.772, 9.06, 14.666], [10.027, 8.864, 13.488], [0.138, 9.17, 19.55], [0.316, 3.918, 13.897], [6.986, 2.9, 14.616], [7.244, 3.516, 18.116], [5.714, 0.512, 14.716]]}, "run_times": ["melt and quench of 2 cells with the learned potential PET-MAD, 64 runs (164 atoms): 3,773 to 7,438 s each on 4 vCPUs (AMD EPYC).", "r²SCAN relaxation, 128 runs (164 atoms): 340 to 8,489 s each on 16 vCPUs (AMD EPYC, Intel Xeon).", "HSE06 single point, 4 runs (164 atoms): 819 to 1,460 s each on 16 vCPUs (AMD EPYC)."]}